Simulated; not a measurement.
{"material": "amorphous SiO₂/largely crystalline HfO₂ with an oxide layer of 75% Li and 25% Pb", "family": "dipole layers between amorphous silica and largely crystalline hafnia", "design": {"dopant": "Li", "codopant": "Pb", "share": 25}, "added_cations_1e14_per_cm2": {"Li": 5.44, "Pb": 1.81}, "method": "Learned potentials made this structure. NEP89 quenched the two films, and PET-MAD relaxed them, and then, with every mass set to 25 u, melted the middle of the stack at 5000 K, held it at 3200 K for 4.5 ps, cooled it to 1400 K in 9 ps and then to 100 K, and relaxed it. r²SCAN at 500 eV (PAW, Γ point, dipole correction) then relaxed it for up to 12 steps, towards 0.12 eV/Å. Atoms tagged 0 stayed where the potentials put them, and those tagged 2 moved as one body. The undoped stacks' and crystalline oxides' values were calculated beforehand in the DFT code, with the same PAW files. A threshold shift is the vacuum step of a blank, which is the same stack with a layer of HfO₂, less this stack's.", "check_against_measurements": "This method missed its check: for six elements, differences between mean shifts were 0.32 V off, where 0.25 was allowed and predicting no change gives 0.44. That supports a large change's direction, and not its size. The other quantities are unchecked. No measured shift was compared for Li. No measured shift was compared for Pb.", "limits": "There is no silicon channel, gate metal or fixed charge, and the layer was put at the interface by hand. The potentials have no explicit long-range electrostatics. PET-MAD's energies favour large dipoles more than r²SCAN's do, so it probably exaggerates differences between layers. The slab's free faces can set its gap. The melt's height is fixed by an assumed volume for each oxide, which the added thickness mostly repeats.", "note": "This is one small glass. Its step scatters from glass to glass by 0.6 to 1.2 V, depending on the layer, so only the mean of many is a prediction. A state's shares are as the DFT code divides it among the atoms, and another division would give other shares.", "zero_of_the_shifts": "The blank only adds HfO₂ to HfO₂, which should shift nothing, yet its vacuum step lies 0.26 ± 0.05 V from that of the stack with no layer, for an unknown cause. So the zero of these shifts is unsure by about that much, and those from the blank were mostly more negative than the measured ones.", "threshold_shift_of_all_cells_V": {"mean": -0.996, "standard_error": 0.079, "cells": 126, "mean_from_the_stack_with_no_layer": -0.726}, "r2SCAN": {"vacuum_step_hafnia_less_silica_eV": -2.035, "slab_gap_eV": 2.235, "highest_filled_state_shares": {"Si": 0.04, "O": 0.93, "Hf": 0.0, "Pb": 0.0, "Li": 0.03}, "lowest_empty_state_shares": {"Si": 0.0, "O": 0.38, "Hf": 0.61, "Pb": 0.0, "Li": 0.0}, "threshold_shift_V": 0.256, "largest_force_left_eV_per_angstrom": 0.113, "dopants": {"Li": {"effective_coordination_number": 2.5, "oxygen_bond_angstrom": 1.939, "share_of_its_oxygens_on_Si": 0.69, "share_of_its_oxygens_on_Hf": 0.56}, "Pb": {"effective_coordination_number": 2.51, "oxygen_bond_angstrom": 2.255, "share_of_its_oxygens_on_Si": 1.0, "share_of_its_oxygens_on_Hf": 0.2}}, "Si_O_Si_bridges": 38, "oxygens_on_one_Si": 20, "O_O_bonds": 0}, "structure_from_the_learned_potentials": {"cell_angstrom": [10.5, 10.5, 28.0], "elements": "Si O O Si O O O O O O O O O O Si O O O O Si O Si O Si O O O Si O O Si O Si Si O O O O O Si O O Si Si Si Si Si O O O O O O Si Si O O O Si Si Si Si O O O O O O Si Si O O O O O Hf O O Hf Hf O O O Hf Hf O Hf O Hf O O Hf O O O O O O O O O O Hf Hf O Hf O Hf Hf Hf O O Hf O O O O O O O O Hf O O O O O O Hf O O Hf O Hf Hf O Hf O Hf Hf Hf O O O Pb O Pb O Li O Li Li Li Li O Li O", "tags": "0110000011001011011111110101001001100110111010111110011011000011000001101222211212122212221112222212212111211111211122111211212112221111222121221111111111111", "positions_angstrom": [[5.218, 5.362, 7.969], [8.976, 6.436, 12.961], [9.929, 1.36, 9.844], [4.324, 3.213, 6.08], [1.137, 1.319, 5.896], [6.629, 0.207, 6.098], [0.399, 10.289, 8.05], [4.559, 6.758, 7.41], [3.467, 3.764, 9.89], [1.111, 0.421, 11.49], [2.836, 3.386, 5.438], [2.194, 7.564, 6.626], [0.836, 8.086, 9.872], [7.838, 1.337, 8.216], [2.029, 3.784, 9.155], [10.333, 5.868, 10.754], [4.456, 1.588, 6.209], [3.539, 9.175, 12.792], [2.578, 1.095, 15.504], [1.106, 1.271, 10.158], [5.584, 5.592, 9.51], [3.808, 10.3, 9.216], [2.482, 0.767, 9.272], [7.513, 0.032, 12.349], [0.028, 6.51, 5.477], [5.924, 0.266, 12.752], [10.154, 7.907, 7.631], [9.153, 5.413, 11.728], [5.563, 3.87, 5.204], [4.366, 4.037, 7.502], [1.27, 0.147, 15.863], [4.326, 9.26, 6.257], [7.028, 4.199, 5.906], [1.264, 6.466, 10.243], [9.294, 3.996, 12.493], [3.38, 8.829, 8.622], [7.637, 2.713, 6.114], [4.425, 10.454, 10.706], [8.642, 0.984, 13.066], [1.472, 2.885, 6.174], [5.879, 6.839, 11.957], [2.469, 6.511, 11.284], [3.416, 1.987, 14.416], [0.607, 7.782, 6.308], [1.358, 4.05, 15.182], [0.201, 0.11, 6.429], [4.351, 10.479, 12.371], [5.446, 4.254, 11.719], [5.877, 8.425, 14.646], [7.873, 9.002, 12.608], [0.535, 5.307, 14.612], [1.792, 2.91, 7.766], [9.182, 0.542, 6.117], [6.168, 5.53, 11.064], [8.554, 0.57, 9.511], [9.522, 5.233, 7.527], [7.551, 0.634, 10.781], [1.195, 2.9, 10.269], [10.381, 8.952, 8.863], [7.81, 1.194, 6.614], [5.103, 0.162, 6.65], [3.623, 8.076, 7.196], [1.626, 5.374, 9.048], [8.947, 9.473, 9.417], [5.194, 0.178, 8.258], [0.514, 9.245, 5.593], [6.644, 5.122, 7.201], [0.252, 3.848, 5.701], [9.777, 5.136, 5.94], [6.094, 1.541, 15.885], [0.216, 2.876, 15.033], [8.309, 4.967, 5.218], [4.305, 1.769, 18.62], [5.404, 8.474, 20.971], [5.406, 5.755, 20.787], [1.908, 7.009, 22.369], [1.907, 5.756, 20.787], [7.434, 0.589, 15.547], [9.023, 7.136, 17.296], [5.402, 1.754, 22.36], [7.156, 10.207, 19.126], [3.653, 0.461, 22.725], [3.512, 9.604, 19.173], [7.154, 9.592, 21.257], [0.155, 4.347, 21.275], [1.902, 3.229, 20.978], [9.0, 4.704, 14.493], [7.151, 2.901, 22.794], [8.901, 1.754, 22.363], [8.904, 3.232, 20.982], [1.879, 9.358, 16.646], [5.28, 3.504, 18.477], [4.996, 2.13, 14.845], [7.154, 8.156, 22.791], [1.898, 0.505, 20.774], [8.908, 5.76, 20.793], [8.901, 0.507, 20.774], [1.906, 8.476, 20.971], [8.669, 9.18, 17.307], [0.152, 2.901, 22.796], [5.403, 0.503, 20.773], [5.381, 0.257, 16.631], [3.654, 4.344, 21.267], [1.88, 8.558, 18.418], [2.697, 3.458, 14.36], [5.483, 6.749, 18.632], [3.656, 8.158, 22.79], [1.89, 5.354, 18.429], [8.891, 3.946, 18.37], [9.322, 1.414, 14.949], [7.069, 4.117, 19.208], [3.515, 4.3, 19.178], [5.405, 7.008, 22.37], [5.306, 5.266, 17.415], [3.21, 6.968, 18.499], [8.137, 2.991, 14.982], [7.151, 0.459, 22.73], [3.658, 5.712, 22.742], [3.547, 1.318, 12.923], [7.499, 6.817, 18.469], [5.559, 8.489, 17.682], [3.655, 9.592, 21.253], [8.83, 2.078, 18.064], [0.537, 6.994, 18.032], [7.155, 5.713, 22.747], [6.3, 2.767, 16.912], [8.905, 8.479, 20.979], [0.269, 9.655, 19.152], [9.124, 0.18, 18.522], [5.405, 3.228, 20.976], [0.162, 5.713, 22.75], [1.901, 1.754, 22.362], [0.454, 10.443, 14.467], [5.206, 10.49, 18.625], [6.798, 9.111, 16.17], [8.163, 7.601, 15.539], [0.156, 9.594, 21.255], [0.15, 0.459, 22.73], [8.907, 7.011, 22.375], [7.146, 7.308, 13.589], [7.154, 4.346, 21.272], [9.024, 5.1, 16.744], [3.652, 2.902, 22.791], [0.159, 8.157, 22.789], [5.28, 2.626, 10.228], [0.006, 0.728, 16.754], [1.141, 9.071, 12.697], [1.867, 4.392, 16.713], [9.566, 2.242, 11.834], [7.11, 5.446, 14.402], [3.944, 7.517, 11.994], [6.188, 4.487, 15.687], [8.366, 5.563, 8.732], [2.528, 1.779, 19.388], [7.797, 5.38, 10.747], [3.39, 4.788, 11.528], [0.21, 4.331, 19.132]]}, "structure_after_r2SCAN": {"cell_angstrom": [10.5, 10.5, 28.0], "elements": "Si O O Si O O O O O O O O O O Si O O O O Si O Si O Si O O O Si O O Si O Si Si O O O O O Si O O Si Si Si Si Si O O O O O O Si Si O O O Si Si Si Si O O O O O O Si Si O O O O O Hf O O Hf Hf O O O Hf Hf O Hf O Hf O O Hf O O O O O O O O O O Hf Hf O Hf O Hf Hf Hf O O Hf O O O O O O O O Hf O O O O O O Hf O O Hf O Hf Hf O Hf O Hf Hf Hf O O O Pb O Pb O Li O Li Li Li Li O Li O", "tags": "0110000011001011011111110101001001100110111010111110011011000011000001101222211212122212221112222212212111211111211122111211212112221111222121221111111111111", "positions_angstrom": [[5.218, 5.362, 7.969], [8.947, 6.498, 12.863], [9.928, 1.369, 9.831], [4.324, 3.213, 6.08], [1.137, 1.319, 5.896], [6.629, 0.207, 6.098], [0.399, 10.289, 8.05], [4.559, 6.758, 7.41], [3.47, 3.75, 9.9], [1.126, 0.403, 11.434], [2.836, 3.386, 5.438], [2.194, 7.564, 6.626], [0.855, 8.099, 9.863], [7.838, 1.337, 8.216], [2.038, 3.788, 9.149], [10.367, 5.884, 10.715], [4.456, 1.588, 6.209], [3.538, 9.228, 12.764], [2.53, 1.262, 15.445], [1.116, 1.278, 10.117], [5.564, 5.592, 9.506], [3.808, 10.311, 9.192], [2.488, 0.784, 9.226], [7.472, 0.112, 12.282], [0.028, 6.51, 5.477], [5.896, 0.362, 12.726], [10.154, 7.907, 7.631], [9.151, 5.459, 11.644], [5.563, 3.87, 5.204], [4.366, 4.037, 7.502], [1.224, 0.29, 15.744], [4.326, 9.26, 6.257], [7.028, 4.199, 5.906], [1.296, 6.48, 10.217], [9.27, 4.041, 12.412], [3.38, 8.829, 8.622], [7.637, 2.713, 6.114], [4.418, 10.501, 10.682], [8.6, 1.073, 12.98], [1.472, 2.885, 6.174], [5.868, 6.849, 11.914], [2.495, 6.526, 11.267], [3.371, 2.114, 14.325], [0.607, 7.782, 6.308], [1.314, 4.183, 15.048], [0.201, 0.11, 6.429], [4.326, 10.544, 12.339], [5.511, 4.24, 11.694], [5.829, 8.494, 14.551], [7.835, 9.081, 12.521], [0.502, 5.442, 14.476], [1.792, 2.91, 7.766], [9.182, 0.542, 6.117], [6.184, 5.534, 11.036], [8.559, 0.576, 9.49], [9.522, 5.233, 7.527], [7.51, 0.675, 10.718], [1.195, 2.906, 10.256], [10.381, 8.952, 8.863], [7.81, 1.194, 6.614], [5.103, 0.162, 6.65], [3.623, 8.076, 7.196], [1.667, 5.385, 9.029], [8.952, 9.478, 9.424], [5.194, 0.178, 8.258], [0.514, 9.245, 5.593], [6.644, 5.122, 7.201], [0.252, 3.848, 5.701], [9.777, 5.136, 5.94], [6.072, 1.696, 15.76], [0.145, 3.03, 14.931], [8.309, 4.967, 5.218], [4.211, 1.932, 18.476], [5.296, 8.668, 20.832], [5.298, 5.949, 20.647], [1.8, 7.203, 22.229], [1.799, 5.95, 20.647], [7.394, 0.709, 15.447], [8.944, 7.275, 17.16], [5.294, 1.948, 22.221], [7.054, 10.388, 18.995], [3.545, 0.655, 22.585], [3.408, 9.776, 19.036], [7.046, 9.786, 21.118], [0.047, 4.541, 21.135], [1.794, 3.423, 20.839], [8.972, 4.783, 14.401], [7.043, 3.095, 22.655], [8.793, 1.948, 22.223], [8.796, 3.426, 20.842], [1.818, 9.497, 16.527], [5.185, 3.662, 18.336], [4.948, 2.309, 14.756], [7.046, 8.35, 22.651], [1.79, 0.699, 20.634], [8.8, 5.954, 20.654], [8.793, 0.701, 20.634], [1.798, 8.67, 20.831], [8.567, 9.308, 17.214], [0.044, 3.094, 22.656], [5.295, 0.697, 20.633], [5.329, 0.412, 16.491], [3.546, 4.538, 21.128], [1.785, 8.717, 18.3], [2.64, 3.578, 14.225], [5.347, 6.898, 18.473], [3.548, 8.351, 22.65], [1.794, 5.512, 18.276], [8.795, 4.102, 18.257], [9.273, 1.531, 14.84], [6.965, 4.285, 19.076], [3.417, 4.475, 19.04], [5.297, 7.202, 22.23], [5.196, 5.412, 17.256], [3.116, 7.126, 18.372], [8.06, 3.082, 14.893], [7.043, 0.653, 22.59], [3.55, 5.906, 22.602], [3.504, 1.38, 12.874], [7.39, 6.946, 18.297], [5.448, 8.646, 17.551], [3.547, 9.786, 21.114], [8.778, 2.241, 17.941], [0.457, 7.153, 17.9], [7.047, 5.907, 22.608], [6.258, 2.893, 16.827], [8.797, 8.672, 20.84], [0.17, 9.822, 19.022], [9.027, 0.33, 18.385], [5.297, 3.422, 20.836], [0.054, 5.907, 22.611], [1.793, 1.948, 22.222], [0.445, 10.588, 14.338], [5.104, 10.646, 18.476], [6.718, 9.244, 16.054], [8.149, 7.762, 15.4], [0.048, 9.788, 21.116], [0.042, 0.653, 22.591], [8.799, 7.205, 22.236], [7.134, 7.396, 13.505], [7.046, 4.54, 21.133], [8.968, 5.235, 16.632], [3.544, 3.096, 22.651], [0.051, 8.351, 22.65], [5.319, 2.642, 10.149], [-0.06, 0.847, 16.627], [1.154, 9.086, 12.661], [1.811, 4.525, 16.58], [9.558, 2.306, 11.723], [7.1, 5.549, 14.344], [3.949, 7.55, 11.976], [6.104, 4.604, 15.555], [8.294, 5.605, 8.641], [2.428, 1.968, 19.229], [7.803, 5.438, 10.666], [3.429, 4.802, 11.513], [0.118, 4.508, 19.001]]}, "run_times": ["melt and quench of 2 cells with the learned potential PET-MAD, 64 runs (157 atoms): 3,296 to 5,521 s each on 4 vCPUs (AMD EPYC, Intel Xeon).", "r²SCAN relaxation, 126 runs (157 atoms): 100 to 691 s each on 16 vCPUs (AMD EPYC, Intel Xeon).", "HSE06 single point, 4 runs (157 atoms): 333 to 671 s each on 16 vCPUs (AMD EPYC, Intel Xeon)."]}